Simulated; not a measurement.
{"formula": "Y4Ni3MnO12", "space_group": "P-1", "property": "band gap", "method": {"name": "HSE06, without phonons or spin–orbit coupling", "program": "dft", "known_error": "In our tests on 44 magnetic insulators of 3d metals, HSE06 missed the measured gap, mostly an edge of absorption, by 0.7 eV on average, and was usually too wide."}, "notes": ["The least direct gap is taken within one spin.", "Coordinates of k are in the reciprocal axes of the conventional cell.", "The remaining notes are on the crystal's structure and ground state.", "r²SCAN+U can choose the wrong magnetic order, or give one to a crystal that really has none."], "caution": "The crystal's structure or ground state is in some doubt; see the notes after the results.", "values": {"band_gap_eV": 1.47, "gap_type": "indirect", "valence_top_at": "zone-boundary point k = (0.5, 0, 0.5)", "conduction_bottom_at": "zone-boundary point k = (0, 0.5, 0.5)", "least_direct_gap_eV": 1.53, "least_direct_gap_at": "zone-boundary point k = (0, 0.5, 0.5)", "sizes_of_the_largest_moments_within_atomic_spheres_μB": {"Mn": 2.7, "Ni": 1.64}}, "structure": {"cell": {"a": 5.206, "b": 5.526, "c": 7.458, "alpha": 89.68, "beta": 89.76, "gamma": 89.92}, "sites": [["Y", "2i", 0.0171, 0.573, 0.2484], ["Y", "2i", 0.4797, 0.07, 0.247], ["Ni", "1a", 0, 0, 0], ["Ni", "1b", 0, 0, 0.5], ["Ni", "1e", 0.5, 0.5, 0], ["Mn", "1h", 0.5, 0.5, 0.5], ["O", "2i", 0.1041, 0.0322, 0.7577], ["O", "2i", 0.1857, 0.2929, 0.0534], ["O", "2i", 0.2019, 0.3126, 0.45], ["O", "2i", 0.2973, 0.8096, 0.0505], ["O", "2i", 0.3164, 0.7924, 0.4453], ["O", "2i", 0.3986, 0.5328, 0.7432]], "relaxed_in": "r²SCAN+U (U = 2.4 eV on Ni and 1.7 eV on Mn)", "starting_structure": "a guess, made by putting other elements into another crystal's structure, and relaxing or resizing it with learned potentials"}, "ground_state": {"method": "r²SCAN+U", "program": "dft", "energy_above_hull_meV_per_atom": 0, "band_gap_eV": 0.6, "magnetic_order": "ferromagnetic"}, "notes_on_the_results": {"notes": ["Both edges belong to the majority spin.", "The remaining notes are on the crystal's structure and ground state.", "The gap depends on the magnetic order: on the k-points of the final runs in r²SCAN+U, an order with opposed spins at +11.2 meV per Ni or Mn atom has a gap about 0.3 eV wider than the given order's."]}, "run_times": {"this_property": ["HSE06 single point with band energies (20 atoms, 32 k-points, bands at 4 k-points, spin-polarised): 82 s on 16 vCPUs (AMD EPYC)."]}}